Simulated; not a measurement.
{"formula": "Ag7Zn2GaSn2", "space_group": "Cmmm", "property": "Mössbauer parameters", "of": {"nucleus": "119Sn"}, "method": {"name": "r²SCAN", "program": "dft", "known_error": "In our tests its isomer shifts missed 27 measured ones by 0.12 mm/s on average, and its splittings were typically a quarter off, and too large for tin(II)."}, "notes": ["The parameters are for atoms at rest. Velocities are for the γ ray of 23.87 keV. The splitting has the sign of eQVzz, for the excited level's tabulated quadrupole moment Q of −132 mb (Stone, IAEA, INDC(NDS)-0833, 2021).", "The isomer shift is against CaSnO₃ or SnO₂, from the density at the nucleus by a straight line that is fitted to the measured shifts of 27 sites. How well it ranks similar crystals hasn't been tested.", "Spin–orbit coupling is left out, which can move the gradients at and beside Sn. In our tests it moved some heavy elements' by next to nothing, and Bi's in Bi₂Se₃ by over half.", "The remaining notes are on the crystal's structure and ground state.", "r²SCAN puts grey tin, the reference for Sn, about 0.1 eV per atom too far below white tin, the metal (against the real difference in Mehl et al., arXiv:2010.07168). So a metal's formation energy can be about 0.1 eV too high for each Sn atom, as our fit to measured intermetallics also finds, with a wide scatter. That changes its energy above the hull only where elemental Sn is a competing phase."], "structure": {"cell": {"a": 5.765, "b": 6, "c": 12.824}, "sites": [["Ag", "2a", 0, 0, 0], ["Ag", "4h", 0.2372, 0, 0.5], ["Ag", "8m", 0.25, 0.25, 0.1561], ["Zn", "4k", 0, 0, 0.3121], ["Ga", "2b", 0.5, 0, 0], ["Sn", "4l", 0, 0.5, 0.3173]], "relaxed_in": "r²SCAN", "starting_structure": "a calculated one from the Alexandria database"}, "values": {"sites": {"Sn": {"isomer_shift_mm_per_s": 2.19, "quadrupole_splitting_mm_per_s": -0.58, "Vzz_1e21_V_per_m2": 6.68, "asymmetry": 0.58, "Vzz_axis": "along b (towards a neighbouring Zn)"}}}, "ground_state": {"method": "r²SCAN", "program": "dft", "energy_above_hull_meV_per_atom": 109, "magnetic_order": "none"}, "notes_on_the_results": {"notes": ["By Löwdin's projections, Sn's valence shell holds 1.72 s and 3.35 p electrons, of which the p orbital along the axis of Vzz holds 1.09 electrons, and the two across it 1.13 each on average. These counts move charge from anions to cations, so they compare only between sites with like neighbours, and to about 0.03 electron. In our tests an imbalance of under 0.2 electron followed the gradient poorly. In a few test crystals an s electron was worth about +3.6 mm/s of shift, and a p electron −0.4."]}, "run_times": {"this_property": ["r²SCAN single point with electric field gradients, 2 runs (12 atoms): 18 s (432 k-points) and 40 s (864 k-points) on 16 vCPUs (Intel Xeon).", "r²SCAN single point (12 atoms, 432 k-points): 21 s on 16 vCPUs (Intel Xeon).", "Together these used 21 vCPU-minutes."]}}